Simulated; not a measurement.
{"formula": "La2ZnTi2O8", "space_group": "P-4m2", "property": "band gap", "method": {"name": "HSE06, without phonons or spin–orbit coupling, but for the values that name the coupling", "program": "dft", "known_error": "In our tests on 25 oxides of early transition metals to which it gave 2 to 4 eV, HSE06 missed the measured gap, mostly an edge of absorption, by 0.4 eV on average, and was usually too wide."}, "structure": {"cell": {"a": 3.69, "c": 12.695}, "sites": [["La", "2g", 0, 0.5, 0.3844], ["Zn", "1a", 0, 0, 0], ["Ti", "2g", 0, 0.5, 0.7942], ["O", "2e", 0, 0, 0.2454], ["O", "2f", 0.5, 0.5, 0.2502], ["O", "2g", 0, 0.5, 0.5741], ["O", "2g", 0, 0.5, 0.9353]], "relaxed_in": "r²SCAN", "starting_structure": "a calculated one from the Materials Project"}, "values": {"band_gap_eV": 3.94, "gap_type": "indirect", "valence_top_at": "M", "conduction_bottom_at": "Γ", "least_direct_gap_eV": 4.15, "least_direct_gap_at": "Γ", "band_gap_with_spin_orbit_eV": 3.94}, "ground_state": {"method": "r²SCAN", "program": "dft", "energy_above_hull_meV_per_atom": 90, "band_gap_eV": 2.74, "magnetic_order": "none"}, "notes_on_the_results": {"notes": ["Spin–orbit coupling doesn't change the gap in r²SCAN on this structure, and so is taken not to change HSE06's."]}, "run_times": {"this_property": ["HSE06 single point with band energies (13 atoms, 50 k-points, bands at 3 k-points): 12 s on 16 vCPUs (AMD EPYC).", "r²SCAN+SOC single point with band energies (13 atoms, 50 k-points, with a search for the band edges over many further k-points): 28 s on 16 vCPUs (AMD EPYC).", "Together these used 11 vCPU-minutes.", "Of these, the runs added for a study of the band edges with spin–orbit coupling (methods run: r²SCAN+SOC) used 7.5 vCPU-minutes.", "A calculation may also rest on runs that weren't added for it."]}}